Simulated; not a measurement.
{"formula": "Sn(SO4)2", "space_group": "C2/m", "property": "Bader charges", "method": {"name": "r²SCAN+rVV10, with Bader's analysis of the density", "program": "our DFT code", "known_error": "In our tests on over 100 crystals, our DFT code's and VASP's mean charges of an element differed by 0.01 e in the median, and by about 0.3 e at most, in perchlorates, where our DFT code's match a calculation with all the electrons."}, "notes": ["Sites are numbered by element in the order of the structure's list, and are given only where an element's atoms differ by 0.05 e or more.", "A Bader charge is not an oxidation state: in a salt it's usually smaller, and in an alloy it also counts how the atoms share the space.", "Our own script averages the atoms' charges, and gives any maximum of the density on a bond between two like atoms of a non-metal or metalloid to those atoms.", "The values leave out spin–orbit coupling.", "The remaining notes are on the crystal's structure and ground state.", "The gap in r²SCAN+rVV10 is typically 20 to 30% too narrow, by our tests."], "structure": {"cell": {"a": 9.703, "b": 6.337, "c": 4.7, "beta": 100.81}, "sites": [["Sn", "2a", 0, 0, 0], ["S", "4i", 0.1976, 0, 0.6645], ["O", "4i", 0.1663, 0, 0.339], ["O", "4i", 0.3451, 0, 0.7613], ["O", "8j", 0.1202, 0.185, 0.7722]], "relaxed_in": "r²SCAN+rVV10", "starting_structure": "a calculated one from the Alexandria database"}, "values": {"mean_charges_e": {"Sn": 2.68, "S": 4.0, "O": -1.33}, "charges_of_unlike_sites_e": {"O1": -1.37, "O2": -1.33, "O3": -1.31}, "mean_basin_volumes_Å3": {"Sn": 10.6, "S": 3.6, "O": 15.3}}, "ground_state": {"method": "r²SCAN+rVV10", "program": "our DFT code", "energy_above_hull_meV_per_atom": 106, "magnetic_order": "none"}, "notes_on_the_results": {"notes": ["The remaining notes are on the crystal's structure and ground state.", "The crystal lies 106 meV per atom above another structure of this formula, one from the Materials Project in space group Pbca."]}, "run_times": {"this_property": ["Our DFT code, r²SCAN+rVV10 single point with Bader charges (11 atoms, 288 k-points): 13 s on 16 vCPUs (Intel Xeon)."]}}